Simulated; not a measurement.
{"formula": "Y8Si3PTe3", "space_group": "R-3m", "property": "electric field gradients and quadrupole couplings", "method": {"name": "r²SCAN+rVV10", "program": "dft", "known_error": "In our tests on 74 crystals, 83 quadrupole couplings of various elements lay typically 10% from the measured ones, and within 25% four times in five, though small ones can be far off."}, "notes": ["The gradients are for atoms at rest. Vzz is the tensor's principal value of largest size. A site's number counts its element's sites in the structure's order.", "Spin–orbit coupling is left out, which can move the gradients at and beside Te. In our tests it moved some heavy elements' by next to nothing, and Bi's in Bi₂Se₃ by over half."], "caution": "Some of these results are doubtful; see the notes after them.", "values": {"sites": {"Y1": {"Vzz_1e21_V_per_m2": 0.56, "asymmetry": 0.0}, "Y2": {"Vzz_1e21_V_per_m2": 4.39, "asymmetry": 0.13}, "Si": {"Vzz_1e21_V_per_m2": 0.49, "asymmetry": 0.22}, "P": {"Vzz_1e21_V_per_m2": 0.39, "asymmetry": 0.0, "Vzz_axis": "along c"}, "Te": {"Vzz_1e21_V_per_m2": -3.22, "asymmetry": 0.45}}}, "structure": {"cell": {"a": 8.336, "c": 20.939}, "sites": [["Y", "6c", 0, 0, 0.2398], ["Y", "18h", 0.1676, 0.8324, 0.5731], ["Si", "9d", 0.5, 0, 0.5], ["P", "3b", 0, 0, 0.5], ["Te", "9e", 0.5, 0, 0]], "relaxed_in": "r²SCAN+rVV10", "starting_structure": "a calculated one from the Alexandria database"}, "ground_state": {"method": "r²SCAN+rVV10", "program": "dft", "energy_above_hull_meV_per_atom": 93, "magnetic_order": "none"}, "notes_on_the_results": {"notes": ["By Löwdin's projections, P's p orbital along the axis of Vzz holds 1.39 electrons, and the two across it 1.37 each on average. These counts move charge from anions to cations, so they compare only between sites with like neighbours, and to about 0.03 electron. In our tests an imbalance of under 0.2 electron followed the gradient poorly.", "At Y1, Y2, Si and Te, a coarser mesh of k-points may change the gradient by up to a quarter, or by 0.04 × 10²¹ V/m² where it is small."]}, "run_times": {"this_property": ["r²SCAN+rVV10 single point with electric field gradients, 2 runs (15 atoms): 17 s (6×6×6 k-mesh) and 18 s (448 k-points) on 16 vCPUs (Intel Xeon).", "r²SCAN+rVV10 single point (15 atoms, 6×6×6 k-mesh): 27 s on 16 vCPUs (Intel Xeon).", "Together these used 17 vCPU-minutes."]}}